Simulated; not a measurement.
{"formula": "SrAu2In2", "space_group": "I4/mmm", "property": "relaxed structure and formation energy", "method": {"name": "r²SCAN", "program": "our DFT code", "known_error": "On alloys and other crystals with few anions or none in our tests, it missed measured formation enthalpies by 0.05 eV per atom and volumes by 1.5% on average. Its competing phases and elements may have used any of our builds. Put on one zero, their energies agreed within 0.13 meV per atom in nine of ten, but about one magnetic run in fifty ended in another state."}, "notes": ["A learned potential took the relaxation's first steps, and DFT finished it. No distortion of lower symmetry was looked for, except any that an order of spins or orbitals brings, so the crystal may be unstable against one.", "The values with spin–orbit coupling rest on a further run, with no atom moved. All the others leave it out. In our tests on six compounds, our DFT code and VASP differed by 0.01 eV per atom on average in the coupling's effect on the formation energy.", "The hull is built from a list of measured and predicted phases of these elements, in the same method. Most of those were relaxed by a learned potential and then loosely by DFT, which in a few left the potential's cell as it was.", "In our tests the cohesive energies of 22 transition metals missed by 0.4 eV per atom on average, and a compound carries its elements' errors in proportion.", "The states at the Fermi level are averaged over about 0.1 eV.", "The formation energy is relative to fcc Sr (ferromagnetic in r²SCAN, unlike the real metal; the moments lower that metal by about 8 meV per Sr atom), fcc Au and tetragonal In."], "structure": {"cell": {"a": 4.511, "c": 12.216}, "sites": [["Sr", "2a", 0, 0, 0], ["Au", "4e", 0, 0, 0.388], ["In", "4d", 0, 0.5, 0.25]], "relaxed_in": "r²SCAN", "before_relaxation": {"source": "a calculated one from the Open Quantum Materials Database", "space_group": "I4/mmm", "cell": {"a": 4.554, "c": 12.333}, "sites": [["Sr", "2a", 0, 0, 0], ["Au", "4e", 0, 0, 0.3884], ["In", "4d", 0, 0.5, 0.25]]}}, "values": {"formation_energy_eV_per_atom": -0.625, "energy_above_hull_meV_per_atom": 16, "cohesive_energy_eV_per_atom": 3.31, "band_gap_eV": 0.0, "states_at_fermi_level_per_eV_per_atom": 0.48, "unenhanced_sommerfeld_coefficient_mJ_per_K2_per_mol_of_atoms": 1.13, "density_g_per_cm3": 9.5, "volume_Å3_per_atom": 24.85, "magnetic_order": "none", "formation_energy_with_spin_orbit_eV_per_atom": -0.64, "band_gap_with_spin_orbit_eV": 0.0, "states_at_fermi_level_with_spin_orbit_per_eV_per_atom": 0.48, "dimensions_of_bonding": 3, "is_polar": false, "nearest_neighbours_Å": {"Au–Au": 2.74, "Au–In": 2.82, "Sr–Au": 3.47}, "neighbours": {"Sr": "8 Au at 3.47 Å and 8 In at 3.80 Å", "Au": "1 Au at 2.74 Å, 4 In at 2.82 Å and 4 Sr at 3.47 Å", "In": "4 Au at 2.82 Å, 4 In at 3.19 Å and 4 Sr at 3.80 Å [distorted cuboctahedron]"}, "lowest_mixture_of_other_formulas": [{"formula": "Sr2Au3In4", "space_group": "P-62m", "share_of_atoms": 0.514, "formation_energy_eV_per_atom": -0.649, "structure_is_from": "the Materials Project"}, {"formula": "SrAu3In3", "space_group": "Pmmn", "share_of_atoms": 0.4, "formation_energy_eV_per_atom": -0.562, "structure_is_from": "the Materials Project"}, {"formula": "SrAu2", "space_group": "Imma", "share_of_atoms": 0.086, "formation_energy_eV_per_atom": -0.793, "structure_is_from": "the Materials Project"}], "energy_above_that_mixture_meV_per_atom": 1}, "measured": ["Measured on SrIn2Au2 (Pnma): volume 24.10 Å³/atom (273 K, diffraction)."], "notes_on_the_results": {"notes": ["The crystal lies 16 meV per atom above another structure of this formula, a measured one (COD 4308152) in space group Pnma. That structure has a formation energy of −0.641 eV per atom and 24.8 Å³ per atom, and is listed with 20 atoms in its primitive cell. On its own mesh of k-points, that structure's gap is zero in r²SCAN.", "No lower state came from starting with parallel spins."]}, "run_times": {"relaxation_and_ground_state": ["The learned potential PET-MAD, first guess at the structure, which DFT may not use (5 atoms): 12 s on 4 vCPUs (AMD EPYC).", "Our DFT code, r²SCAN single point, 5 runs (5 atoms): from 7 s (75 k-points, spin-polarised) to 12 s (800 k-points) on 4 vCPUs (AMD EPYC), summing to 42 s.", "Our DFT code, r²SCAN relaxation (5 atoms, 288 k-points, 5 steps): 14 s on 4 vCPUs (AMD EPYC).", "Our DFT code, r²SCAN relaxation (5 atoms, 800 k-points, 4 steps): 13 s on 16 vCPUs (AMD EPYC).", "Our DFT code, r²SCAN single point with band energies (5 atoms, 400 k-points, bands at 172 k-points): 12 s on 4 vCPUs (AMD EPYC).", "Our DFT code, r²SCAN single point with density of states (5 atoms, 147 k-points, 1,176-point k-mesh for the density of states): 11 s on 4 vCPUs (AMD EPYC).", "Our DFT code, r²SCAN+SOC single point with density of states (5 atoms, 147 k-points, 1,176-point k-mesh for the density of states): 19 s on 16 vCPUs (AMD EPYC).", "Together these used 15 vCPU-minutes."]}}